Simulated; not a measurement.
{"formula": "La2Pt2Ag3", "space_group": "C2/m", "property": "optical response and colour of a metal", "method": {"name": "r²SCAN", "program": "dft", "known_error": "In our tests on 21 metals, its reflectance near 633 nm missed the measured one by 4 percentage points in the median, but by 19 to 28 in copper, TiN and AuAl₂, and in an earlier test by 38 in VN."}, "notes": ["The spectrum is that of independent particles, without local fields or spin–orbit coupling. The free electrons' damping isn't calculated, but taken as 0.1 eV. The transitions between bands are smeared by 0.1 eV, and their lifetimes, which would smooth peaks and dips, are left out.", "A reflectance is a flat surface's at normal incidence, and the colour is that of its mirror reflection in daylight. They and ε are means over polarisations. The film is free-standing and has that mean ε, and the sunlight is AM1.5G. The sphere is far smaller than the wavelength, and a value for a range is a mean over photon energy. The dip is the lowest clear local minimum from 390 to 750 nm, and its place is only rough.", "r²SCAN puts the filled d bands of Ag too high, so any transitions from them begin too low, in a true metal by some tenths of an eV. r²SCAN misplaces the f levels of La, so the transitions from or to them are unreliable.", "The lowest plasmon is taken as the first energy at which ε₁ rises through zero with an ε₂ under 2, or under 5 if that zero is sharp. The strongest peak of energy loss can lie far higher. Over 8 eV ε₁ often grazes zero, so the plasmon can be many eV wide, and another zero could have counted. Its energy hasn't been tested against measurement."], "structure": {"cell": {"a": 10.192, "b": 4.233, "c": 7.262, "beta": 97.54}, "sites": [["La", "4i", 0.3814, 0, 0.664], ["Pt", "4i", 0.0963, 0, 0.6521], ["Ag", "2a", 0, 0, 0], ["Ag", "4i", 0.309, 0, 0.1084]], "relaxed_in": "r²SCAN", "starting_structure": "a calculated one from the Alexandria database"}, "values": {"unscreened_plasma_energy_of_free_electrons_eV": 3.72, "least_unscreened_plasma_energy_over_polarisations_eV": 2.98, "polarisation_of_plasmon_and_onset": "in the direction in which the crystal conducts best", "lowest_plasmon_eV": 10.67, "interband_onset_eV": null, "reflectance_percent": {"450 nm": 41, "550 nm": 43, "633 nm": 48, "650 nm": 48}, "permittivity_at_633_nm": {"ε1": 0.42, "ε2": 14}, "dip_in_reflectance": {"wavelength_nm": 460, "reflectance_percent": 41}, "interband_ε2": {"0.5 eV": 60, "0.75 eV": 40, "1 eV": 29, "1.25 eV": 22, "1.5 eV": 16, "2 eV": 14, "3 eV": 11, "5 eV": 8.0}, "colour_CIELAB": {"L*": 72, "a*": 3, "b*": 3, "C*": 4}, "sunlight_absorbed_by_an_opaque_piece_percent": 45, "daylight_through_a_10_nm_film_percent": 35, "width_of_hyperbolic_range_eV": 0.0, "absorption_of_a_small_sphere_in_water_um2_per_um3": {"400 to 700 nm": 18, "700 to 1350 nm": 7.0}, "mean_interband_ε2_from_800_to_2500_nm": 31}, "ground_state": {"method": "r²SCAN", "program": "dft", "energy_above_hull_meV_per_atom": 58, "magnetic_order": "none"}, "notes_on_the_results": {"notes": ["The free electrons' plasma energy is 3.72 eV (4.2 along b, 3.8 perpendicular to the ab plane and 3.0 along a). The plasmon is given for light polarised in the direction in which the crystal conducts best. That polarisation's ε₁ first rises through zero at 2.24 eV, but with an ε₂ of 9.1 that is too damped to count as a plasmon. The lowest zero that is sharp, or has little loss, is the plasmon at 10.67 eV.", "For light polarised in the direction in which the crystal conducts best, the ε₂ of the transitions between bands is already over 1 at 0.3 eV, the lowest energy that is looked at, so no onset is given. A clear window, in which it stays under 1 just above the plasmon, is looked for only where the plasmon lies under 5 eV.", "At 633 nm, by axis, ε is −2.5 + 15i at 19° from c, −2.5 + 10i along b and 6.2 + 16i at 12° from a.", "The absorption of a small sphere of it in water has no strong, clear peak between 0.5 and 5 eV, but rises to 64 μm² per μm³ by 5 eV. The sphere's plasmon needs ε₁ near −3.5 and a small ε₂.", "From 1.10 eV to 3.81 eV, ε₁ is negative for one polarisation and positive for another, and that is the widest of several such stretches. But to count as hyperbolic it has to be larger in size than ε₂ in both, and no such range is 0.05 eV wide. Within that stretch it comes nearest at 1.74 eV, where ε is −5.5 + 11i along b and 6.8 + 14i at 3° from a."]}, "run_times": {"this_property": ["r²SCAN single point with independent-particle optics (7 atoms, 400 k-points, 200-point k-mesh for the optics, 138 bands, k·p interpolation between the k-points): 2.3 min on 4 vCPUs (AMD EPYC)."]}}